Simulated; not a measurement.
{"formula": "LaCrTeO6", "space_group": "P-31c", "property": "electronic permittivity and Born charges", "method": {"name": "HSE06 perturbation theory, with the ions held, on the structure from r²SCAN+U (U = 1 eV on Cr), in its magnetic order and averaged over that order's domains", "program": "dft", "known_error": "In our tests of HSE06 on 15 magnetic insulators, beside four in which it gave no value or didn't finish, the electronic permittivity was typically 6% from the measured one, and no crystal's mean error was much over 10%, except in two compounds of Eu, whose values were 20 and 51% too high."}, "notes": ["The indices and the reflectance, at normal incidence, hold well below the gap and above the vibrations, and the polarisability is by Clausius and Mossotti's relation. A single permittivity is a mean over directions, and the single index and the reflectance follow from the mean electronic permittivity. The principal indices are listed lowest first, and the birefringence is their spread.", "Tensors have x along a and y in the plane of a and b, and a Born tensor is that of the atom at its site's listed position, with a row for each direction of the field.", "The structure's stability wasn't tested in HSE06.", "The values leave out spin–orbit coupling.", "The remaining notes are on the crystal's structure and ground state.", "In our tests on oxides, the gap in r²SCAN with a U missed measured ones by 0.5 eV on average, and was about as often too wide as too narrow.", "r²SCAN+U can choose the wrong magnetic order, or give one to a crystal that really has none."], "caution": "Some of these results are doubtful; see the notes after them.", "values": {"electronic_permittivity": 3.76, "refractive_index": 1.94, "principal_refractive_indices": [1.861, 1.977, 1.977], "birefringence": 0.116, "reflectance_below_the_gap": 0.102, "electronic_polarisability_Å3_per_formula_unit": 13.8, "electronic_permittivity_tensor": [[3.91, 0, 0], [0, 3.91, 0], [0, 0, 3.46]], "born_charges_e": [{"site": "La", "mean": 4.48, "tensor": [[4.1, -0.12, 0], [0.12, 4.1, 0], [0, 0, 5.26]]}, {"site": "Cr", "mean": 2.95, "tensor": [[3.42, 0, 0], [0, 3.42, 0], [0, 0, 2.01]]}, {"site": "Te", "mean": 5.06, "tensor": [[5.58, 0, 0], [0, 5.58, 0], [0, 0, 4.02]]}, {"site": "O", "mean": -2.08, "tensor": [[-2.31, -0.2, 0.42], [-0.16, -2.06, -0.65], [0.37, -0.73, -1.88]]}]}, "structure": {"cell": {"a": 5.173, "c": 10.421}, "sites": [["La", "2b", 0, 0, 0], ["Cr", "2c", "1/3", "2/3", 0.25], ["Te", "2d", "2/3", "1/3", 0.25], ["O", "12i", 0.0089, 0.3757, 0.6462]], "relaxed_in": "r²SCAN+U (U = 1 eV on Cr)", "starting_structure": "a calculated one from the Materials Project"}, "ground_state": {"method": "r²SCAN+U", "program": "dft", "energy_above_hull_meV_per_atom": 0, "magnetic_order": "antiferromagnetic"}, "notes_on_the_results": {"notes": ["The field's k-mesh was a little too coarse. So HSE06's response is corrected by half of the change that PBEsol+U shows from that mesh to a converged one, since HSE06's electronic permittivity changed by about that share in our tests. Uncorrected, the mean electronic permittivity is 3.74."]}, "run_times": {"this_property": ["HSE06 single point (36 atoms, 9 k-points, spin-polarised): 6.0 min on 16 vCPUs (AMD EPYC).", "HSE06 DFPT permittivity and Born charges with their ground state (36 atoms, 9 k-points, spin-polarised): 25 min on 32 vCPUs (AMD EPYC).", "PBEsol+U single point, 2 runs (36 atoms, spin-polarised): 15 s (24 k-points) and 58 s (96 k-points) on 16 vCPUs (AMD EPYC).", "PBEsol+U single point with band energies, 2 runs (36 atoms, 96 k-points, spin-polarised): 56 s (bands at 14 k-points) and 89 s (bands at 110 k-points) on 16 vCPUs (AMD EPYC).", "PBEsol+U DFPT permittivity and Born charges with their ground state (36 atoms, 9 k-points, spin-polarised): 2.9 min on 16 vCPUs (AMD EPYC).", "PBEsol+U DFPT permittivity and Born charges with their ground state (36 atoms, 40 k-points, 80-point k-mesh for the field's response in a reduced basis, spin-polarised): 9.3 min on 32 vCPUs (AMD EPYC).", "Together these used 22 vCPU-hours."]}}